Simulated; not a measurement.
{"formula": "Ba8IrIn2", "space_group": "C2/m", "property": "orbital make-up of the electronic states", "method": {"name": "r²SCAN, with Löwdin's projections of the states", "program": "our DFT code", "known_error": "In our tests on 61 crystals, our DFT code and VASP agreed within 0.05 eV on a centre and 1 point on a share nine times in ten, but another choice of orbitals often changes a share by 10 to 60% of itself, and typically moves a centre by 0.1 eV, or by 0.3 for an early metal's d and 0.7 for a metal's p."}, "notes": ["Our DFT code projects the states on free atoms' orbitals, made orthogonal by Löwdin's method, and our own script averages over energy, so counts and shares are approximate.", "A shell's centre is the mean energy of the middle 80% of its filled states, over all its element's atoms, and its marks are the means around their 10% and 90% points. Its count includes its share of the bonds, so a formally empty shell has one too.", "Energies are from the Fermi level, and states are counted down to −12 eV, or −17 for Ba 5p, In 5s and In 5p. A shell may have gaps between its marks, so its centre is a mean and needn't be a level. Weight in a distant band can pull a mark far out, and the centre too.", "Densities of states are of both spins, and are converged to about 5%, except beside narrow peaks and in dips. Those at the Fermi level are averaged over about 0.1 eV, so beside a steep edge they take in its tail.", "The rest of the states lies in shells that aren't named, such as most elements' outer s, or in no orbital, as between the atoms. Most metals' empty p shells aren't projected on, so their neighbours' counts and shares take in part of that weight.", "The empty d shell of Ba is projected on for the shares, and not for the counts.", "The d shell of Ba is wide enough to take in part of the neighbours' states, so its weight at the Fermi level can be too high.", "These states are calculated without spin–orbit coupling, which would split Ba 5p, In 5p and Ir 5d.", "The remaining notes are on the crystal's structure and ground state.", "r²SCAN can give a metal moments that are too large, or that the real one lacks, and can choose the wrong order."], "values": {"filled_shells": {"Ba 5p": {"electrons_per_atom": 6.0, "centre_eV": -14.35, "lower_mark_eV": -14.8, "upper_mark_eV": -14.0}, "Ir 5d": {"electrons_per_atom": 8.8, "centre_eV": -1.81, "lower_mark_eV": -2.0, "upper_mark_eV": -1.4}, "In 5s": {"electrons_per_atom": 1.7, "centre_eV": -4.81, "lower_mark_eV": -5.0, "upper_mark_eV": -4.1}, "In 5p": {"electrons_per_atom": 3.6, "centre_eV": -0.73, "lower_mark_eV": -2.5, "upper_mark_eV": -0.2}}, "states_at_the_fermi_level_per_eV_per_atom": 0.74, "mean_states_per_eV_per_atom_in_ranges_from_the_fermi_level": {"−1.5 to 0 eV": 0.9, "−0.3 to 0 eV": 0.8, "0 to 0.3 eV": 0.75, "0 to 1.5 eV": 1.08}, "shares_at_the_fermi_level_percent": {"Ba 5d": 63, "In 5p": 17, "Ir 5d": 2, "the rest": 17}, "states_at_the_fermi_level_per_eV_per_atom_of_its_element": {"Ba 5d": 0.65, "Ir 5d": 0.2, "In 5s": 0.011, "In 5p": 0.69}}, "structure": {"cell": {"a": 20.596, "b": 6.104, "c": 7.945, "beta": 109.45}, "sites": [["Ba", "4i", 0.0949, 0, 0.3896], ["Ba", "4i", 0.1437, 0, 0.9383], ["Ba", "4i", 0.2857, 0, 0.7222], ["Ba", "4i", 0.4811, 0, 0.2094], ["Ir", "2a", 0, 0, 0], ["In", "4i", 0.3211, 0, 0.3045]], "relaxed_in": "r²SCAN", "starting_structure": "a calculated one from the Alexandria database"}, "ground_state": {"method": "r²SCAN", "program": "our DFT code", "energy_above_hull_meV_per_atom": 62, "magnetic_order": "ferromagnetic", "kind_of_order_is_decided_in_this_method": false}, "notes_on_the_results": {"notes": ["Within 1.5 eV of the Fermi level the density of states, per eV and atom and averaged over about 0.1 eV, is highest (1.55) at +1.35 eV. Within 1.5 eV of the Fermi level it is lowest (0.49) at the lower end of that range."]}, "run_times": {"this_property": ["Our DFT code, r²SCAN single point with density of states, 2 runs (11 atoms, 180 k-points, 1,089-point k-mesh for the density of states, spin-polarised): 3.1 to 3.4 min each on 16 vCPUs (AMD EPYC).", "Of these, the runs added for the analysis of the shells (methods run: r²SCAN) used 54 vCPU-minutes.", "Of these, the runs added for the analysis of the Fermi level (methods run: r²SCAN) used 49 vCPU-minutes.", "A calculation may also rest on runs that weren't added for it."]}}